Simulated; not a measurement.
{"formula": "RhRuTe4", "space_group": "P2_1/c", "property": "band gap", "method": {"name": "HSE06, without phonons or spin–orbit coupling", "program": "dft", "known_error": "In our tests HSE06 closed several narrow gaps, of up to 0.3 eV, and an optical one of 0.75 eV. A zero can also be false where the real crystal has a lower symmetry."}, "notes": ["The calculation keeps the crystal's symmetry, so it could miss a gap that needs orbitals or charges to order, or atoms to pair."], "structure": {"cell": {"a": 6.459, "b": 6.474, "c": 6.472, "beta": 90.07}, "sites": [["Rh", "2a", 0, 0, 0], ["Ru", "2d", 0.5, 0, 0.5], ["Te", "4e", 0.1325, 0.1288, 0.6278], ["Te", "4e", 0.3737, 0.6306, 0.6309]], "relaxed_in": "r²SCAN", "starting_structure": "a calculated one from the Alexandria database"}, "values": {"band_gap_eV": 0.0, "band_gap_with_spin_orbit_eV": null}, "ground_state": {"method": "r²SCAN", "program": "dft", "energy_above_hull_meV_per_atom": 33, "band_gap_eV": 0.0, "band_gap_with_spin_orbit_eV": 0.0, "magnetic_order": "none"}, "notes_on_the_results": {"notes": ["HSE06 with spin–orbit coupling wasn't run, since so plain a metal would have no gap with it either."]}, "run_times": {"this_property": ["HSE06 single point with band energies (12 atoms, 54 k-points, bands at 13 k-points): 53 s on 16 vCPUs (AMD EPYC).", "HSE06 single point (12 atoms, 54 k-points): 31 s on 16 vCPUs (AMD EPYC).", "Together these used 22 vCPU-minutes."]}}